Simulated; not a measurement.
{"formula": "PtAs2", "space_group": "Pa-3", "property": "point defect", "of": {"defect": "Se on As's site"}, "method": {"name": "r²SCAN supercell at one k-point, searched from several starting structures in PBEsol, corrected for its size, and set against HSE06's band edges", "program": "VASP 6.6.1, with our DFT code for the band edges and the permittivity, and pydefect 0.10.1 for the correction", "known_error": "Twenty donors' levels were 0.15 eV from measured ones on average, but the seven deeper than 0.1 eV were 0.4 off and the worst 1.4; formation energies were 0.5 eV off for Schottky and Frenkel pairs, nearly all in halides, and a like calculation of neutral oxygen vacancies was 0.8 eV off."}, "notes": ["Charges from +1 to −1 were calculated, in a supercell of 48 atoms whose images lie 10.4 Å apart. There, at one mean-value k-point, away from Γ, VASP relaxed ten defect structures with PBEsol, and then, with r²SCAN, the best at each charge that the defect held. A relaxation stops, often at its first step in the second functional, once it is predicted to gain under 4 meV more in the first or 8 meV in the second, and that gain is counted. One that runs out of steps may have up to 50 meV left. The size correction (after Kumagai and Oba) uses a static permittivity of 27.", "Only the nearest neighbours are listed, so longer bonds may be left out."], "caution": "Some of these results are doubtful; see the notes after them.", "structure": {"cell": {"a": 6.009}, "sites": [["Pt", "4a", 0, 0, 0], ["As", "8c", 0.384, 0.384, 0.384]], "relaxed_in": "r²SCAN", "starting_structure": "a measured one from the Crystallography Open Database"}, "values": {"host_band_gap_eV": 0.61, "stable_charges": [1, 0], "further_charges_may_be_stable": true, "transition_levels": [{"charges": "+1/0", "above_valence_band_eV": 0.61, "below_conduction_band_eV": 0.0, "kind": "shallow donor"}], "formation_energy_with_fermi_level_at_valence_band_top_eV": {"+1": -0.26, "0": 0.34}, "formation_energy_with_fermi_level_in_mid_gap_eV": 0.04, "growth_for_these_energies": {"favours_the_defect": "most", "chemical_potentials_from_elements_at_0_K_eV": {"Se": -0.58, "As": -0.78}, "in_equilibrium_with": ["solid PtSe₂ from the Materials Project"]}}, "ground_state": {"method": "r²SCAN", "program": "our DFT code", "energy_above_hull_meV_per_atom": 0, "magnetic_order": "none"}, "notes_on_the_results": {"notes": ["Aligned by the mean electrostatic potential, HSE06's valence-band top lies 0.13 eV below r²SCAN's, and its conduction-band bottom 0.13 eV above r²SCAN's, whose gap is 0.35 eV with the supercell's settings. These values leave out spin–orbit coupling, which widens the ground state's gap by 0.02 eV. Unless it is said below, a deep level stays put while those edges move, so its depth changes by that edge's shift.", "The level (+1/0) is shallow: no deeper state of its electron was found by a search that began in PBEsol, and a hydrogen-like model with a calculated band mass of 0.18 free-electron masses binds it by under 0.01 eV.", "At a charge of +1, it has 1 As at 2.45 Å and 3 Pt at 2.53 Å, where As had 1 As at 2.42 Å and 3 Pt at 2.51 Å.", "This method can miss carriers that trap themselves on low-spin Co in its oxides, so it may miss one on Pt here, and a shallow level may in truth be deep. At a charge of −1 the extra electrons spread widely from each of the search's usual starting structures that settled in PBEsol, whose conduction band lies too low. So four distorted starting structures were relaxed again at a k-point where that band lies 0.11 eV higher. None gave a settled structure with those electrons localised in the gap. A DX centre isn't ruled out.", "With the Fermi level less than 0.26 eV above the valence-band top its energy is below zero, so it would form until it had pushed the Fermi level back.", "The remaining notes are on the crystal's structure and ground state.", "In r²SCAN, a gap as narrow as this crystal's is often half the real one, or less."]}, "run_times": {"this_property": ["Our DFT code, r²SCAN single point (12 atoms, 54 k-points): 7 s on 4 vCPUs (AMD EPYC).", "Our DFT code, HSE06 single point with band energies (12 atoms, 5×5×5 k-mesh, bands at 3 k-points): 2.0 min on 16 vCPUs (AMD EPYC).", "Our DFT code, r²SCAN single point with band energies (12 atoms, 5×5×5 k-mesh, bands at 4 k-points): 7 s on 4 vCPUs (AMD EPYC).", "Our DFT code, r²SCAN DFPT Γ-point phonons, permittivity and Born charges with their ground state (12 atoms, 5×5×5 k-mesh, further k-points of its own for the field's response): 61 s on 16 vCPUs (Intel Xeon).", "pydefect, finite-size charge corrections, 9 runs: 2 s each on 4 vCPUs (AMD EPYC), summing to 18 s.", "Its runs, timed or not, include those on the perfect crystal, and any on an element, but not those behind its hull of competing phases."]}}